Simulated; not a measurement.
{"formula": "Zn8TeSe7", "space_group": "F-43m", "property": "core-level binding energy in X-ray photoemission", "of": {"line": "Zn 2p3/2"}, "method": {"name": "HSE06 without the valence electrons' spin–orbit coupling, with a core electron taken out of one atom in a supercell of 64 atoms, and the valence electrons relaxed (ΔSCF)", "program": "dft", "known_error": "In our tests without moments, this calculation in HSE06 put 15 measured lines of elements past Ti too low by 0.4 to 2.8 eV, so only differences between one element's crystals should be set against measurements."}, "notes": ["The hole leaves the supercell charged. The DFT code adds 0.27 eV for its periodic images, with the electrons' permittivity of 6.6 that it gives in r²SCAN.", "Counted from the valence band's top, an energy tells as much of that top as of the atom's charge, and a spectrum that is counted from the Fermi level would lie higher.", "If the valence band's top is mainly of the p states of Te, spin–orbit coupling would raise it, and the energy with it, by tenths of an eV.", "The sites of Zn are numbered as the structure lists them, and a value without a site is the mean over its atoms.", "The energies are the calculation's own, with no measured line to set their scale. In the supercell, the DFT code's search for a lower state of the electrons was off. Satellites, vibrations and surfaces are left out.", "The remaining notes are on the crystal's structure and ground state.", "The gap in r²SCAN is typically 20 to 30% too narrow, by our tests.", "With spin–orbit coupling a gap in r²SCAN is usually too narrow, so it needn't be nearer the real one than the gap without."], "structure": {"cell": {"a": 11.449}, "sites": [["Zn", "16e", 0.1299, 0.1299, 0.1299], ["Zn", "16e", 0.6247, 0.6247, 0.6247], ["Te", "4a", 0, 0, 0], ["Se", "4b", 0.5, 0.5, 0.5], ["Se", "24g", 0.5005, 0.25, 0.25]], "relaxed_in": "r²SCAN", "starting_structure": "an ordered model of a disordered alloy, made by putting other elements into a structure from the Materials Project or the Crystallography Open Database and relaxing it with the learned potential PET-OMat"}, "values": {"binding_energy_from_the_valence_band_top_eV": 1018.38, "binding_energy_from_the_valence_band_top_by_site_eV": {"Zn1": 1018.31, "Zn2": 1018.46}, "counted_from": "the valence band's top"}, "ground_state": {"method": "r²SCAN", "program": "dft", "energy_above_hull_meV_per_atom": 13, "magnetic_order": "none"}, "notes_on_the_results": {"notes": ["The same calculation in plain r²SCAN gives a mean of 1023.99 eV. Part of that difference is the core's own, and alike in all of the element's crystals."]}, "run_times": {"this_property": ["HSE06 single point (16 atoms, 32 k-points): 40 s on 16 vCPUs (AMD EPYC).", "r²SCAN DFPT permittivity and Born charges with their ground state (16 atoms, 4×4×4 k-mesh, further k-points of its own for the field's response): 39 s on 16 vCPUs (AMD EPYC).", "pydefect, image-charge correction: 2 s on 4 vCPUs (AMD EPYC).", "HSE06 ΔSCF core-level binding energy from a ground state and a spin-polarised core-hole run, 2 runs (64 atoms, 2×2×2 k-mesh): 19 to 59 min each on 32 vCPUs.", "r²SCAN single point (16 atoms, 32 k-points): 11 s on 4 vCPUs (AMD EPYC).", "r²SCAN ΔSCF core-level binding energy from a ground state and a spin-polarised core-hole run, 2 runs (64 atoms, 2×2×2 k-mesh): 2.4 min each on 16 vCPUs (AMD EPYC).", "Together these used 43 vCPU-hours."]}}